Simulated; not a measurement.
{"formula": "SmP3O9", "space_group": "C222_1", "property": "refractive index and optical absorption", "method": {"name": "r²SCAN by independent particles, moved to HSE06's gap, without excitons, local fields, phonons or spin–orbit coupling", "program": "our DFT code", "known_error": "We have no test with 4f electrons held in the core, and in our tests on 54 other crystals with direct gaps over 1.2 eV, it missed the refractive index measured below the gap by 3% on average."}, "notes": ["The 4f electrons of Sm are held in the core, so every transition from or to them is missing, and the real crystal can absorb light below these onsets.", "The onsets share the error of HSE06's gap. In our tests on 19 crystals other than halides to which it gave over 6 eV, HSE06 missed the measured gap, mostly an edge of absorption, by 0.65 eV on average, and was usually too narrow.", "The remaining notes are on the crystal's structure and ground state.", "Sm is calculated as trivalent, with its 4f electrons held in the core, so their moment and levels are left out. Its PAW file is pslibrary's, regenerated with an added f projector that was set by agreement with VASP.", "Sm's empty 4f level may really lie below the conduction band, and narrow the gap.", "The gap in r²SCAN is usually too narrow, unless a real 4f level lies inside it."], "caution": "The crystal's structure or ground state is in some doubt; see the notes after the results.", "structure": {"cell": {"a": 8.483, "b": 11.118, "c": 7.249}, "sites": [["Sm", "4a", 0.1226, 0, 0], ["P", "4a", 0.7491, 0, 0], ["P", "8c", 0.0117, 0.3246, 0.545], ["O", "4b", 0, 0.6243, 0.25], ["O", "8c", 0.0183, 0.1937, 0.9618], ["O", "8c", 0.1379, 0.3906, 0.0462], ["O", "8c", 0.152, 0.0205, 0.3306], ["O", "8c", 0.158, 0.3733, 0.462]], "relaxed_in": "r²SCAN", "starting_structure": "a calculated one from the Materials Project"}, "values": {"refractive_index_at_long_wavelengths": 1.62, "electronic_permittivity": 2.62, "refractive_index_at_589_nm": 1.63, "refractive_index_at_589_nm_by_polarisation": {"along a": 1.64, "along b": 1.64, "along c": 1.61}, "birefringence_at_long_wavelengths": 0.031, "birefringence_at_589_nm": 0.032, "abbe_number": 76, "onset_of_direct_absorption_at_1_per_μm_eV": 7.98, "onset_above_band_gap_eV": 0.45, "onset_of_direct_absorption_at_10_per_μm_eV": 8.49, "direct_absorption_at_589_nm_per_μm": 0, "efficiency_of_an_ideal_solar_cell_0.5_μm_thick_by_direct_absorption_percent": 0.0}, "ground_state": {"method": "r²SCAN", "program": "our DFT code", "energy_above_hull_meV_per_atom": 0, "magnetic_order_without_4f_moments": "none"}, "notes_on_the_results": {"notes": ["Every transition is moved up by 1.19 eV, which makes the least direct gap 7.54 eV, as in HSE06. That is also its band gap, to within 0.02 eV.", "The transition across r²SCAN's least direct gap, at Γ, is weak: its Kane energy 2|p|²/m is 0.06 eV, as a mean over polarisations (0.00 along a, 0.18 along b and 0.00 along c). That is summed over the 2 transitions within about 0.03 eV of the lowest. The first transition at that point whose mean Kane energy is 1 eV or more lies 1.45 eV higher.", "Direct absorption that is under 1 per μm, but can still matter in a thick piece, begins at the least direct gap of 7.54 eV.", "Some polarisation reaches 1 per μm at 7.95 eV, and at 8.10 eV all of them do, a spread of 0.16 eV. By axis, it is first reached at 7.96 eV along a, 7.95 eV along b and 8.10 eV along c.", "Up to 15 eV, the mean ε₂, smoothed by 0.1 eV, has peaks of 2.6 at 9.6 eV and 3.3 at 11.1 eV.", "The remaining notes are on the crystal's structure and ground state.", "Learned potentials relaxed some other structures of this formula and put them higher, and DFT didn't calculate them, so one may still be lower."]}, "run_times": {"this_property": ["Our DFT code, HSE06 single point with band energies (26 atoms, 3×3×3 k-mesh, bands at 5 k-points): 5.3 min on 16 vCPUs (Intel Xeon).", "Our DFT code, r²SCAN single point with independent-particle optics (26 atoms, 48 k-points, 170 bands, k·p interpolation between the k-points): 2.7 min on 4 vCPUs (Intel Xeon).", "Our DFT code, r²SCAN single point with independent-particle optics (26 atoms, 48 k-points, 1 k-point for the optics, 62 empty bands): 65 s on 4 vCPUs (Intel Xeon).", "Together these used 1.7 vCPU-hours."]}}